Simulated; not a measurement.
{"formula": "Y3Pd2Ag", "space_group": "P4/mmm", "property": "relaxed structure and formation energy", "method": {"name": "r²SCAN", "program": "dft", "known_error": "On alloys and other crystals with few anions or none in our tests, it missed measured formation enthalpies by 0.05 eV per atom and volumes by 1.5% on average. Its competing phases and elements may have used any of our builds. Put on one zero, their energies agreed within 0.13 meV per atom in nine of ten, but about one magnetic run in fifty ended in another state."}, "notes": ["A learned potential took the relaxation's first steps, and DFT finished it. No distortion of lower symmetry was looked for, except any that an order of spins or orbitals brings, so the crystal may be unstable against one.", "The hull is built from a list of measured and predicted phases of these elements, in the same method. Most of those were relaxed by a learned potential and then loosely by DFT, which in a few left the potential's cell as it was.", "In our tests the cohesive energies of 22 transition metals missed by 0.4 eV per atom on average, and a compound carries its elements' errors in proportion.", "The states at the Fermi level are averaged over about 0.1 eV.", "A label such as Y1 counts that element's sites, in the structure's order.", "The formation energy is relative to hcp Y (ferromagnetic in r²SCAN, unlike the real metal; the moments lower that metal by about 40 meV per Y atom), fcc Pd (ferromagnetic in r²SCAN, unlike the real metal; the moments lower that metal by about 10 meV per Pd atom) and fcc Ag.", "Our list of phases has no other structure of this formula, so none was compared."], "values": {"formation_energy_eV_per_atom": -0.697, "energy_above_hull_meV_per_atom": 24, "cohesive_energy_eV_per_atom": 4.6, "band_gap_eV": 0.0, "states_at_fermi_level_per_eV_per_atom": 0.62, "unenhanced_sommerfeld_coefficient_mJ_per_K2_per_mol_of_atoms": 1.46, "density_g_per_cm3": 7.32, "volume_Å3_per_atom": 22.2, "magnetic_order": "none", "dimensions_of_bonding": 3, "is_polar": false, "nearest_neighbours_Å": {"Y–Pd": 3.02, "Y–Ag": 3.13}, "neighbours": {"Y1": "8 Pd at 3.04 Å and 6 Y (2 at 3.45 and 4 at 3.53 Å)", "Y2": "4 Pd at 3.02 Å, 4 Ag at 3.13 Å and 5 Y (1 at 3.45 and 4 at 3.53 Å)", "Pd": "8 Y (4 at 3.02 and 4 at 3.04 Å), 5 Pd (1 at 3.48 and 4 at 3.53 Å) and 1 Ag at 3.60 Å", "Ag": "8 Y at 3.13 Å, 4 Ag at 3.53 Å and 2 Pd at 3.60 Å"}, "lowest_mixture_of_other_formulas": [{"formula": "YPd", "space_group": "Cmcm", "share_of_atoms": 0.667, "formation_energy_eV_per_atom": -0.921, "structure_is_from": "the Materials Project"}, {"formula": "YAg", "space_group": "Pm-3m", "share_of_atoms": 0.333, "formation_energy_eV_per_atom": -0.323, "structure_is_from": "the Materials Project"}], "energy_above_that_mixture_meV_per_atom": 24}, "structure": {"cell": {"a": 3.53, "c": 10.693}, "sites": [["Y", "1a", 0, 0, 0], ["Y", "2g", 0, 0, 0.3227], ["Pd", "2h", 0.5, 0.5, 0.1629], ["Ag", "1d", 0.5, 0.5, 0.5]], "relaxed_in": "r²SCAN", "before_relaxation": {"source": "a calculated one from the Alexandria database", "space_group": "P4/mmm", "cell": {"a": 3.572, "c": 10.632}, "sites": [["Y", "1a", 0, 0, 0], ["Y", "2g", 0, 0, 0.3235], ["Pd", "2h", 0.5, 0.5, 0.1636], ["Ag", "1d", 0.5, 0.5, 0.5]]}}, "notes_on_the_results": {"notes": ["No lower state came from starting with parallel or opposed spins."]}, "run_times": {"relaxation_and_ground_state": ["The learned potential PET-MAD, first guess at the structure, which DFT may not use (6 atoms): 13 s on 4 vCPUs (Intel Xeon).", "r²SCAN single point, 12 runs: from 8 s (6 atoms, 256 k-points, light settings) to 29 s (12 atoms, 128 k-points, spin-polarised, light settings) on 4 vCPUs (AMD EPYC), summing to 3.3 min.", "r²SCAN relaxation (6 atoms, 288 k-points, 4 steps): 7 s on 4 vCPUs (AMD EPYC).", "r²SCAN relaxation (6 atoms, 726 k-points, 4 steps): 11 s on 16 vCPUs (AMD EPYC).", "r²SCAN single point with band energies (6 atoms, 324 k-points, bands at 175 k-points): 15 s on 4 vCPUs (AMD EPYC).", "Together these used 18 vCPU-minutes."]}}